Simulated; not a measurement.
{"formula": "C14H28N2O8", "space_group": "P-1", "property": "electric field gradients and quadrupole couplings", "method": {"name": "r²SCAN+rVV10", "program": "dft", "known_error": "In our tests on 74 crystals, 83 quadrupole couplings of various elements lay typically 10% from the measured ones, and within 25% four times in five, though small ones can be far off."}, "notes": ["The gradients are for atoms at rest. Vzz is the tensor's principal value of largest size. A coupling is the size of eQVzz/h, for the isotope's tabulated quadrupole moment Q (Stone, IAEA, INDC(NDS)-0833, 2021). A site's number counts its element's sites in the structure's order.", "Our tests had no ²H, and no ¹⁴N in a molecule. Where water or a CH₃, NH₃ or NH₄ group turns, a measured coupling is an average, and can be far smaller.", "The remaining notes are on the crystal's structure and ground state.", "In a crystal of molecules, the gap in r²SCAN+rVV10 was typically 35 to 45% narrower than by G₀W₀ in our tests."], "caution": "Some of these results are doubtful; see the notes after them.", "values": {"sites": {"C1": {"Vzz_1e21_V_per_m2": 3.42, "asymmetry": 0.43}, "C2": {"Vzz_1e21_V_per_m2": 3.9, "asymmetry": 0.03}, "C3": {"Vzz_1e21_V_per_m2": 4.1, "asymmetry": 0.35}, "C4": {"Vzz_1e21_V_per_m2": 4.03, "asymmetry": 0.11}, "C5": {"Vzz_1e21_V_per_m2": 3.89, "asymmetry": 0.77}, "C6": {"Vzz_1e21_V_per_m2": 0.55, "asymmetry": 0.72}, "C7": {"Vzz_1e21_V_per_m2": 0.77, "asymmetry": 0.5}, "H1": {"Vzz_1e21_V_per_m2": 2.62, "asymmetry": 0.07, "isotope": "2H", "quadrupole_coupling_size_MHz": 0.181, "highest_NQR_line_MHz": 0.139}, "H2": {"Vzz_1e21_V_per_m2": 2.77, "asymmetry": 0.07, "isotope": "2H", "quadrupole_coupling_size_MHz": 0.191, "highest_NQR_line_MHz": 0.147}, "H3": {"Vzz_1e21_V_per_m2": 1.31, "asymmetry": 0.28, "isotope": "2H", "quadrupole_coupling_size_MHz": 0.091, "highest_NQR_line_MHz": 0.074}, "H4": {"Vzz_1e21_V_per_m2": 2.63, "asymmetry": 0.08, "isotope": "2H", "quadrupole_coupling_size_MHz": 0.182, "highest_NQR_line_MHz": 0.14}, "H5": {"Vzz_1e21_V_per_m2": 1.7, "asymmetry": 0.04, "isotope": "2H", "quadrupole_coupling_size_MHz": 0.117, "highest_NQR_line_MHz": 0.089}, "H6": {"Vzz_1e21_V_per_m2": 2.78, "asymmetry": 0.08, "isotope": "2H", "quadrupole_coupling_size_MHz": 0.192, "highest_NQR_line_MHz": 0.148}, "H7": {"Vzz_1e21_V_per_m2": 2.54, "asymmetry": 0.09, "isotope": "2H", "quadrupole_coupling_size_MHz": 0.176, "highest_NQR_line_MHz": 0.136}, "H8": {"Vzz_1e21_V_per_m2": 2.71, "asymmetry": 0.07, "isotope": "2H", "quadrupole_coupling_size_MHz": 0.187, "highest_NQR_line_MHz": 0.144}, "H9": {"Vzz_1e21_V_per_m2": 2.71, "asymmetry": 0.05, "isotope": "2H", "quadrupole_coupling_size_MHz": 0.187, "highest_NQR_line_MHz": 0.143}, "H10": {"Vzz_1e21_V_per_m2": 2.67, "asymmetry": 0.04, "isotope": "2H", "quadrupole_coupling_size_MHz": 0.184, "highest_NQR_line_MHz": 0.14}, "H11": {"Vzz_1e21_V_per_m2": 2.71, "asymmetry": 0.06, "isotope": "2H", "quadrupole_coupling_size_MHz": 0.187, "highest_NQR_line_MHz": 0.143}, "H12": {"Vzz_1e21_V_per_m2": 2.73, "asymmetry": 0.04, "isotope": "2H", "quadrupole_coupling_size_MHz": 0.188, "highest_NQR_line_MHz": 0.143}, "H13": {"Vzz_1e21_V_per_m2": 2.76, "asymmetry": 0.04, "isotope": "2H", "quadrupole_coupling_size_MHz": 0.191, "highest_NQR_line_MHz": 0.145}, "H14": {"Vzz_1e21_V_per_m2": 2.72, "asymmetry": 0.09, "isotope": "2H", "quadrupole_coupling_size_MHz": 0.188, "highest_NQR_line_MHz": 0.145}, "O1": {"Vzz_1e21_V_per_m2": -11.1, "asymmetry": 0.82, "isotope": "17O", "quadrupole_coupling_size_MHz": 6.88, "highest_NQR_line_MHz": 1.87}, "O2": {"Vzz_1e21_V_per_m2": 11.7, "asymmetry": 0.07, "isotope": "17O", "quadrupole_coupling_size_MHz": 7.26, "highest_NQR_line_MHz": 2.18}, "O3": {"Vzz_1e21_V_per_m2": -12.3, "asymmetry": 0.5, "isotope": "17O", "quadrupole_coupling_size_MHz": 7.64, "highest_NQR_line_MHz": 2.19}, "O4": {"Vzz_1e21_V_per_m2": -15.0, "asymmetry": 0.04, "isotope": "17O", "quadrupole_coupling_size_MHz": 9.29, "highest_NQR_line_MHz": 2.79}, "N": {"Vzz_1e21_V_per_m2": -3.73, "asymmetry": 0.22, "Vzz_axis": "towards a neighbouring H", "isotope": "14N", "quadrupole_coupling_size_MHz": 1.84, "highest_NQR_line_MHz": 1.49}}}, "structure": {"cell": {"a": 5.477, "b": 8.387, "c": 8.803, "alpha": 97.1, "beta": 92.7, "gamma": 95.62}, "sites": [["C", "2i", 0.061, 0.4508, 0.0549], ["C", "2i", 0.0816, 0.8194, 0.0842], ["C", "2i", 0.2833, 0.3816, 0.6273], ["C", "2i", 0.3096, 0.2261, 0.0668], ["C", "2i", 0.2978, 0.9122, 0.6498], ["C", "2i", 0.3789, 0.447, 0.4859], ["C", "2i", 0.379, 0.9468, 0.4946], ["H", "2i", 0.0621, 0.5833, 0.8578], ["H", "2i", 0.0141, 0.9219, 0.1511], ["H", "2i", 0.029, 0.7603, 0.5392], ["H", "2i", 0.1704, 0.8562, -0.0161], ["H", "2i", 0.2297, 0.3334, 0.8745], ["H", "2i", 0.2087, 0.7664, 0.1569], ["H", "2i", 0.2284, 0.516, 0.1128], ["H", "2i", 0.2171, 0.1911, 0.166], ["H", "2i", 0.2327, 1.0039, 0.4397], ["H", "2i", 0.236, 0.5125, 0.4382], ["H", "2i", 0.368, 0.1216, -0.0016], ["H", "2i", 0.3881, 0.833, 0.4208], ["H", "2i", 0.3944, 0.3441, 0.3987], ["H", "2i", 0.4651, 0.3157, 0.1041], ["O", "2i", 0.0796, 0.2931, 0.6124], ["O", "2i", 0.1043, 0.8049, 0.6504], ["O", "2i", 0.4048, 0.4164, 0.7539], ["O", "2i", 0.4019, 0.9787, 0.7699], ["N", "2i", 0.1332, 0.2996, 0.9699]], "relaxed_in": "r²SCAN+rVV10", "starting_structure": "a measured one from the Crystallography Open Database"}, "ground_state": {"method": "r²SCAN+rVV10", "program": "dft", "energy_above_hull_meV_per_atom": 112, "magnetic_order": "none"}, "notes_on_the_results": {"notes": ["By Löwdin's projections, N's p orbital along the axis of Vzz holds 1.39 electrons, and the two across it 1.21 each on average. These counts move charge from anions to cations, so they compare only between sites with like neighbours, and to about 0.03 electron. In our tests an imbalance of under 0.2 electron followed the gradient poorly.", "Where the asymmetry is near 1, Vzz's sign and axis say little.", "The remaining notes are on the crystal's structure and ground state.", "Its volume ends 7% smaller than in the measured structure from which it began. The calculation leaves out thermal and zero-point expansion."]}, "run_times": {"this_property": ["r²SCAN+rVV10 single point with electric field gradients (52 atoms, 112 k-points): 19 s on 16 vCPUs (AMD EPYC).", "r²SCAN+rVV10 single point (52 atoms, 112 k-points): 31 s on 16 vCPUs (AMD EPYC).", "Together these used 13 vCPU-minutes."]}}